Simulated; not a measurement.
{"formula": "K2IrTa3O12", "space_group": "R-3m", "property": "Mössbauer parameters", "of": {"nucleus": "193Ir"}, "method": {"name": "r²SCAN", "program": "dft", "known_error": "These runs use the DFT code's usual PAW data, as the ground state did."}, "notes": ["The hyperfine field rests on the calculated magnetic order, leaves out its orbital and dipolar parts, which can be as large, and isn't given as a value. It has hardly been tested at this nucleus, and may be several times off.", "Spin–orbit coupling is left out, which can move the gradients at and beside Ir and Ta. In our tests it moved some heavy elements' by next to nothing, and Bi's in Bi₂Se₃ by over half.", "The gradients are those of the magnetic state, whose order, uneven filling of the orbitals or slight distortion can give a site a gradient or an asymmetry that the structure's symmetry forbids.", "The gradient at Ir depends on how its open d shell is filled, which spin–orbit coupling, left out here, can change. In our tests on four salts of Fe with nearly degenerate d orbitals, the splittings were mostly 1.6 to 3 times too large.", "The remaining notes are on the crystal's structure and ground state.", "Without a U, r²SCAN can turn an insulating oxide or halide with moments into a metal.", "The magnetic orders were compared without spin–orbit coupling, which is strong on Ir, and can change which is lowest.", "r²SCAN can give a metal moments that are too large, or that the real one lacks, and can choose the wrong order."], "caution": "The crystal's structure or ground state is in some doubt; see the notes after the results.", "values": {"sites": {"Ir": {"isomer_shift_mm_per_s": 1.37, "quadrupole_splitting_mm_per_s": -2.41, "Vzz_1e21_V_per_m2": -15.7, "asymmetry": 0, "Vzz_axis": "along c", "contact_hyperfine_field_T": null}}}, "structure": {"cell": {"a": 7.358, "c": 17.854}, "sites": [["K", "6c", 0, 0, 0.3922], ["Ir", "3a", 0, 0, 0], ["Ta", "9d", 0.5, 0, 0.5], ["O", "18h", 0.1213, 0.8787, 0.94], ["O", "18h", 0.1266, 0.8734, 0.1887]], "relaxed_in": "r²SCAN", "starting_structure": "a calculated one from the Alexandria database"}, "ground_state": {"method": "r²SCAN", "program": "dft", "energy_above_hull_meV_per_atom": 85, "magnetic_order": "ferromagnetic", "kind_of_order_is_decided_in_this_method": false}, "notes_on_the_results": {"notes": ["The parameters are for atoms at rest. Velocities are for the γ ray of 73 keV. The splitting has the sign of eQVzz, for the ground level's tabulated quadrupole moment Q of +751 mb (Stone, IAEA, INDC(NDS)-0833, 2021).", "At Ir the calculation gives a contact hyperfine field of −61.1 T, counted as positive along the crystal's net spin moment.", "By Löwdin's projections in the DFT code, Ir's d orbitals hold 6.42 electrons, and dxy + dx²−y² − (dxz + dyz)/2 − dz² is −0.13, with z along the axis of Vzz. These counts move charge from anions to cations, so they compare only between sites with like neighbours, and to about 0.03 electron. A positive imbalance makes Vzz more positive, but uneven p orbitals, which aren't counted, often outweigh it.", "The isomer shift is against Ir metal, from the density at the nucleus by a straight line that is fitted to the measured shifts of 7 sites. So few sites make the known error itself unsure, and five of them are complex ions, which we calculated in salts of our own choice.", "The remaining notes are on the crystal's structure and ground state.", "The magnetic order is undecided, since the lowest states are too close to rank with confidence.", "The Ir ions lie on a symmetry axis and, by a rough count from the net moment, may have their d level partly filled. Uniform strains that split it led to no clearly lower state, but no run started from a Jahn–Teller distortion that alternates from ion to ion. So r²SCAN could have missed a gap that needs such a distortion, or an order of the orbitals or charges.", "The ground state's Fermi level lies about 0.2 eV below a gap of about 0.4 eV, with 1 hole between them for every 18 atoms.", "Spin–orbit coupling takes the ground state's density of states at the Fermi level from 0.29 to 0.15 per eV per atom."]}, "run_times": {"this_property": ["r²SCAN single point with electric field gradients (18 atoms, 9×9×9 k-mesh, spin-polarised): 39 s on 16 vCPUs (Intel Xeon).", "r²SCAN single point with electric field gradients on a coarser k-mesh as a check (18 atoms, 7×7×7 k-mesh, spin-polarised): 66 s on 4 vCPUs (Intel Xeon).", "r²SCAN single point (18 atoms, 8×8×8 k-mesh, spin-polarised): 35 s on 16 vCPUs (AMD EPYC).", "Together these used 24 vCPU-minutes."]}}